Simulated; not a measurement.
{"formula": "YSi3", "space_group": "I4/mmm", "property": "optical response and colour of a metal", "method": {"name": "r²SCAN", "program": "dft", "known_error": "In our tests on 21 metals, its reflectance near 633 nm missed the measured one by 4 percentage points in the median, but by 19 to 28 in copper, TiN and AuAl₂, and in an earlier test by 38 in VN."}, "notes": ["The spectrum is that of independent particles, without local fields or spin–orbit coupling. The free electrons' damping isn't calculated, but taken as 0.1 eV. The transitions between bands are smeared by 0.1 eV, and their lifetimes, which would smooth peaks and dips, are left out.", "A reflectance is a flat surface's at normal incidence, and the colour is that of its mirror reflection in daylight. They and ε are means over polarisations. The film is free-standing and has that mean ε, and the sunlight is AM1.5G. The sphere is far smaller than the wavelength, and a value for a range is a mean over photon energy. The dip is the lowest clear local minimum from 390 to 750 nm, and its place is only rough.", "The lowest plasmon is taken as the first energy at which ε₁ rises through zero with an ε₂ under 2, or under 5 if that zero is sharp. The strongest peak of energy loss can lie far higher. Over 8 eV ε₁ often grazes zero, so the plasmon can be many eV wide, and another zero could have counted. Its energy hasn't been tested against measurement.", "The remaining notes are on the crystal's structure and ground state.", "A real form can lie above another if it is made at high pressure or temperature. DFT can also misrank two forms, as r²SCAN puts rutile above anatase, and hcp Co above bcc."], "caution": "The crystal's structure or ground state is in some doubt; see the notes after the results.", "values": {"unscreened_plasma_energy_of_free_electrons_eV": 4.25, "least_unscreened_plasma_energy_over_polarisations_eV": 3.72, "polarisation_of_plasmon_and_onset": "across c", "lowest_plasmon_eV": 16.78, "interband_onset_eV": null, "reflectance_percent": {"450 nm": 61, "550 nm": 61, "633 nm": 63, "650 nm": 63}, "permittivity_at_633_nm": {"ε1": -3.0, "ε2": 33}, "dip_in_reflectance": {"wavelength_nm": 490, "reflectance_percent": 60}, "interband_ε2": {"0.5 eV": 89, "0.75 eV": 68, "1 eV": 65, "1.25 eV": 37, "1.5 eV": 33, "2 eV": 32, "3 eV": 25, "5 eV": 8.7}, "plasmonic_quality_−ε1/ε2_at_633_nm": 0.09, "colour_CIELAB": {"L*": 83, "a*": 1, "b*": 1, "C*": 1}, "sunlight_absorbed_by_an_opaque_piece_percent": 35, "daylight_through_a_10_nm_film_percent": 14, "width_of_hyperbolic_range_eV": 0.0, "absorption_of_a_small_sphere_in_water_um2_per_um3": {"400 to 700 nm": 9.2, "700 to 1350 nm": 3.7}, "mean_interband_ε2_from_800_to_2500_nm": 56}, "structure": {"cell": {"a": 7.212, "c": 10.865}, "sites": [["Y", "4d", 0, 0.5, 0.25], ["Y", "4e", 0, 0, 0.1707], ["Si", "8i", 0.3287, 0, 0], ["Si", "16m", 0.187, 0.187, 0.3896]], "relaxed_in": "r²SCAN", "starting_structure": "a calculated one from the Materials Project"}, "ground_state": {"method": "r²SCAN", "program": "dft", "energy_above_hull_meV_per_atom": 161, "magnetic_order": "none"}, "notes_on_the_results": {"notes": ["The free electrons' plasma energy is 4.25 eV (4.5 across c and 3.7 along c). The plasmon is given for light polarised across c, where the crystal conducts best. With the transitions between bands, the lowest plasmon lies at 16.78 eV, where that polarisation's ε₁ rises through zero and ε₂, with the free electrons' part, is 0.12.", "For light polarised across c, the ε₂ of the transitions between bands is already over 1 at 0.3 eV, the lowest energy that is looked at, so no onset is given. A clear window, in which it stays under 1 just above the plasmon, is looked for only where the plasmon lies under 5 eV.", "At 633 nm, by axis, ε is −7.6 + 34i across c and 6.3 + 31i along c. Depending on the polarisation, it reflects 66% across c and 58% along c, a contrast of 8 points.", "The absorption of a small sphere of it in water has no strong, clear peak between 0.5 and 5 eV, but rises to 50 μm² per μm³ by 5 eV. The sphere's plasmon needs ε₁ near −3.5 and a small ε₂.", "From 1.34 eV to 2.99 eV, ε₁ is negative for one polarisation and positive for another. But to count as hyperbolic it has to be larger in size than ε₂ in both, and no such range is 0.05 eV wide. Within that stretch it comes nearest at 2.56 eV, where ε is −8.0 + 27i across c and 6.3 + 22i along c.", "The remaining notes are on the crystal's structure and ground state.", "Another structure of this formula, one built by analogy with a form of YGe₃, in space group Cmcm, lies 19 meV per atom below the crystal."]}, "run_times": {"this_property": ["r²SCAN single point with independent-particle optics (16 atoms, 200 k-points, 103 empty bands): 12 min on 4 vCPUs (AMD EPYC)."]}}